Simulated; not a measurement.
{"material": "Sc(0001) on LaPO₄(010) (monazite structure)", "family": "metal films on ceramics with which they would react", "design": {"metal": "Sc(0001)", "substrate": "LaPO4(010)"}, "interface": "Sc(0001) on LaPO₄(010) (monazite structure)", "metal_structure": "hcp", "model": "A clean film on a clean face, at 0 K. It is strained to a common cell with at least six of its atoms to a layer, and never to a smaller one or a multiple of that, even where the two lattices match, so it usually meets the face at many different sites. The work of adhesion is the work to part them, or twice the metal's surface energy if that is less. The contact angle follows from it by the Young–Dupré equation.", "method": "r²SCAN+rVV10 with PAW at 450 eV, in the DFT code. The learned potential PET-MAD searched for the face's reconstruction and the film's placing, and DFT relaxed the lowest that it found, with the ceramic's lower half held and the film's outer layers rigid. There is no dipole correction. Each material's crystal and surface energy, and an insulator's band edges, were calculated once beforehand, and aren't among this design's timed runs.", "check_against_measurements": {"summary": "This method failed its check. On 45 pairs that would react, changes in the work of adhesion were 1.3 J/m² from those of liquid drops, mostly read at second hand, where 0.45 was allowed and predicting none gives 0.94. Under half of the large changes had the right sign. The drops' works were divided by 0.78, for temperature. A real drop lies on the products of its reaction, while this film lies on the unreacted crystal. The angle was not scored, and the height and any barrier are unchecked.", "properties": {}}, "work_of_adhesion_J_per_m2": 1.04, "work_to_part_J_per_m2": 1.04, "work_to_part_before_sides_relax_J_per_m2": 1.63, "work_to_part_by_PET_MAD_J_per_m2": 0.89, "given_back_as_sides_relax_J_per_m2": {"film": 0.1, "ceramic": 0.49}, "contact_angle_degrees": 108, "metal_surface_energy_J_per_m2": 1.5, "ceramic_surface_energy_mean_of_both_faces_J_per_m2": 0.8, "first_layer_above_highest_ceramic_atom_angstrom": 1.54, "first_layer_to_nearest_ceramic_atom": {"Sc–O": {"least_angstrom": 2.13, "mean_angstrom": 2.55, "film_atoms": 14, "film_atoms_near_the_least": 8, "near_means_within_angstrom": 0.35}, "Sc–La": {"least_angstrom": 3.24, "mean_angstrom": 3.75, "film_atoms": 14, "film_atoms_near_the_least": 5, "near_means_within_angstrom": 0.35}, "Sc–P": {"least_angstrom": 2.91, "mean_angstrom": 3.64, "film_atoms": 14, "film_atoms_near_the_least": 3, "near_means_within_angstrom": 0.35}}, "in_the_top_angstrom_of_a_cell_of_the_bare_face": "2 O and 1 P", "area_angstrom2": 129.4, "film_principal_strains": [-0.0077, -0.0238], "angle_as_laid_between_film_shortest_in_plane_bond_and_face_shortest_repeat_degrees": 0.0, "k_mesh": [4, 2, 1], "electron_barrier_with_HSE06_edges_eV": 2.11, "ceramic_HSE06_gap_on_its_mesh_eV": 7.56, "barrier_range_over_the_middle_atoms_eV": 0.51, "barrier_definition": "The bulk's HSE06 conduction edge, lined up on the electrostatic potential at the slab's middle atoms, less the slab's r²SCAN+rVV10 Fermi level. The range is the span of those atoms' line-ups. That span is between single sites of a thin, relaxed slab, and isn't the mean's error. In 173 test designs the innermost atoms alone moved the mean by at most about 0.25 eV.", "bulk_HSE06_and_r2SCAN_edges_seconds_on_16_CPUs": 391, "crystals": ["LaPO₄ is indexed in P21/c, with a = 6.492 Å, b = 7.067 Å, c = 8.277 Å, β = 126.6°, as DFT relaxed it. It started from the Crystallography Open Database's entry 9001647, which PET-MAD relaxed first."], "structure_relaxed_by_PET_MAD": {"cell_angstrom": [[-3.874, 5.209, 0.0], [-17.082, -10.419, 0.0], [0.0, 0.0, 34.466]], "elements": ["O", "O", "O", "O", "O", "O", "La", "La", "La", "P", "P", "P", "O", "O", "O", "O", "O", "O", "O", "O", "O", "O", "O", "O", "P", "P", "P", "La", "La", "La", "O", "O", "O", "O", "O", "O", "O", "O", "O", "O", "O", "O", "La", "La", "La", "P", "P", "P", "O", "O", "O", "O", "O", "O", "O", "O", "O", "O", "O", "O", "P", "P", "P", "La", "La", "La", "O", "O", "O", "O", "O", "O", "O", "O", "O", "O", "O", "O", "La", "La", "La", "P", "P", "P", "O", "O", "O", "O", "O", "O", "O", "O", "O", "O", "O", "O", "P", "P", "P", "La", "La", "La", "O", "O", "O", "O", "O", "O", "O", "O", "O", "O", "O", "O", "La", "La", "La", "P", "P", "P", "O", "O", "O", "O", "O", "O", "O", "O", "O", "O", "O", "O", "P", "P", "P", "La", "La", "La", "O", "O", "O", "O", "O", "O", "Sc", "Sc", "Sc", "Sc", "Sc", "Sc", "Sc", "Sc", "Sc", "Sc", "Sc", "Sc", "Sc", "Sc", "Sc", "Sc", "Sc", "Sc", "Sc", "Sc", "Sc", "Sc", "Sc", "Sc", "Sc", "Sc", "Sc", "Sc", "Sc", "Sc", "Sc", "Sc", "Sc", "Sc", "Sc", "Sc", "Sc", "Sc", "Sc", "Sc", "Sc", "Sc", "Sc", "Sc", "Sc", "Sc", "Sc", "Sc", "Sc", "Sc", "Sc", "Sc", "Sc", "Sc", "Sc", "Sc"], "positions_angstrom": [[-5.61, -0.474, 5.5], [-10.012, -5.684, 5.5], [-18.29, -5.684, 5.5], [-3.218, -1.29, 6.146], [-11.495, -1.29, 6.146], [-15.897, -6.499, 6.146], [-6.732, 1.346, 6.584], [-11.134, -3.864, 6.584], [-15.537, -9.073, 6.584], [-4.724, -1.242, 6.48], [-13.001, -1.242, 6.48], [-17.403, -6.452, 6.48], [-4.254, 4.969, 6.805], [-8.657, -0.24, 6.805], [-13.059, -5.45, 6.805], [-5.141, -2.728, 6.654], [-13.418, -2.728, 6.654], [-17.821, -7.938, 6.654], [-4.594, 2.404, 6.962], [-8.996, -2.805, 6.962], [-13.399, -8.014, 6.962], [-4.801, -0.417, 7.815], [-13.078, -0.417, 7.815], [-17.48, -5.627, 7.815], [-4.262, 3.72, 7.71], [-8.665, -1.489, 7.71], [-13.067, -6.699, 7.71], [-2.506, 0.94, 7.718], [-10.783, 0.94, 7.718], [-15.185, -4.27, 7.718], [-2.875, 3.44, 8.296], [-7.277, -1.769, 8.296], [-11.68, -6.979, 8.296], [-5.32, 4.048, 8.793], [-9.722, -1.162, 8.793], [-14.125, -6.371, 8.793], [-6.91, 1.172, 8.957], [-11.313, -4.038, 8.957], [-15.716, -9.247, 8.957], [-9.328, 1.719, 9.569], [-13.73, -3.491, 9.569], [-18.133, -8.7, 9.569], [-5.795, -0.864, 10.035], [-10.197, -6.073, 10.035], [-18.474, -6.073, 10.035], [-7.874, 1.662, 10.058], [-12.276, -3.548, 10.058], [-16.679, -8.757, 10.058], [-3.553, 0.678, 10.044], [-7.956, -4.531, 10.044], [-16.233, -4.531, 10.044], [-3.657, -2.124, 10.494], [-11.934, -2.124, 10.494], [-16.336, -7.334, 10.494], [-3.336, 3.088, 10.982], [-7.739, -2.122, 10.982], [-12.141, -7.331, 10.982], [-7.769, 0.621, 11.201], [-12.171, -4.588, 11.201], [-16.574, -9.798, 11.201], [-3.709, 1.632, 11.26], [-8.111, -3.577, 11.26], [-16.388, -3.577, 11.26], [-1.649, -0.934, 11.27], [-9.926, -0.934, 11.27], [-14.328, -6.144, 11.27], [-5.214, 1.678, 11.612], [-9.617, -3.531, 11.612], [-17.894, -3.531, 11.612], [-2.823, 1.033, 12.364], [-7.226, -4.177, 12.364], [-15.502, -4.177, 12.364], [-5.454, -1.033, 12.478], [-13.731, -1.033, 12.478], [-18.134, -6.242, 12.478], [-3.099, -1.674, 13.27], [-11.348, -1.653, 13.262], [-15.767, -6.853, 13.305], [-6.664, 0.964, 13.505], [-11.058, -4.279, 13.494], [-19.367, -4.278, 13.514], [-4.592, -1.579, 13.626], [-12.852, -1.607, 13.602], [-17.273, -6.79, 13.624], [-4.444, 4.66, 13.592], [-8.731, -0.62, 13.652], [-13.14, -5.866, 13.652], [-8.859, 2.197, 14.025], [-13.23, -3.053, 13.94], [-17.655, -8.231, 13.979], [-4.724, 2.227, 14.43], [-9.068, -3.08, 14.352], [-17.361, -3.116, 14.364], [-4.742, -0.579, 14.817], [-12.988, -0.65, 14.828], [-17.451, -5.818, 14.829], [-4.376, 3.677, 14.785], [-8.702, -1.665, 14.794], [-13.084, -6.915, 14.786], [-2.563, 1.005, 14.73], [-10.793, 0.868, 14.724], [-15.174, -4.375, 14.745], [-2.894, 3.607, 15.22], [-7.262, -1.825, 15.326], [-11.638, -7.071, 15.292], [-5.344, 4.259, 15.83], [-9.688, -1.117, 15.843], [-14.051, -6.388, 15.864], [-6.991, 0.971, 16.062], [-11.281, -4.264, 15.997], [-15.947, -9.335, 16.271], [-9.365, 1.493, 16.933], [-13.68, -3.656, 16.775], [-18.349, -8.656, 16.836], [-5.864, -1.026, 17.165], [-10.176, -6.312, 17.15], [-18.621, -6.047, 17.143], [-7.834, 1.545, 17.207], [-12.174, -3.758, 17.14], [-16.875, -8.715, 17.333], [-4.037, 0.775, 17.564], [-8.249, -4.693, 17.533], [-16.304, -4.638, 17.149], [-7.53, 3.027, 17.467], [-11.768, -2.344, 17.583], [-16.476, -7.268, 17.644], [-3.669, 3.276, 17.861], [-7.981, -2.252, 18.07], [-15.972, -2.295, 18.104], [-7.541, 0.603, 18.416], [-12.038, -4.83, 18.242], [-16.889, -9.61, 18.6], [-3.93, 1.951, 18.57], [-8.183, -3.646, 18.658], [-16.485, -3.706, 18.354], [-5.818, 4.604, 18.259], [-9.959, -0.795, 18.235], [-14.3, -6.127, 18.223], [-5.235, 2.153, 19.388], [-9.435, -3.634, 19.584], [-17.971, -3.598, 18.718], [-2.724, 1.636, 19.514], [-10.865, 1.207, 19.596], [-15.736, -4.384, 19.563], [-33.539, -11.101, 21.4], [-36.813, -11.392, 21.301], [-29.026, -7.593, 21.274], [-32.132, -8.072, 21.066], [-35.497, -8.485, 21.083], [-34.934, -14.066, 21.002], [-20.978, -4.198, 20.876], [-24.207, -4.582, 21.351], [-27.716, -4.686, 20.594], [-31.0, -5.082, 21.376], [-30.266, -10.696, 21.114], [-22.971, -1.625, 21.17], [-26.356, -1.923, 21.328], [-25.731, -7.162, 21.187], [-31.987, -9.987, 23.688], [-35.294, -10.358, 23.75], [-27.409, -6.63, 23.689], [-30.716, -7.028, 23.779], [-33.941, -7.394, 23.677], [-33.349, -13.022, 23.696], [-36.623, -13.377, 23.664], [-22.753, -3.351, 23.706], [-26.057, -3.764, 23.714], [-29.313, -4.042, 23.616], [-28.764, -9.597, 23.748], [-38.564, -10.756, 23.684], [-24.712, -0.759, 23.669], [-24.109, -6.361, 23.856], [-33.534, -11.124, 26.374], [-36.805, -11.496, 26.374], [-28.931, -7.775, 26.374], [-32.201, -8.147, 26.374], [-35.472, -8.519, 26.374], [-34.868, -14.101, 26.374], [-21.056, -4.054, 26.374], [-24.327, -4.426, 26.374], [-27.597, -4.798, 26.374], [-30.868, -5.17, 26.374], [-30.264, -10.752, 26.374], [-22.994, -1.449, 26.374], [-26.264, -1.821, 26.374], [-25.66, -7.403, 26.374], [-32.0, -10.008, 28.966], [-35.27, -10.38, 28.966], [-27.396, -6.658, 28.966], [-30.667, -7.031, 28.966], [-33.937, -7.403, 28.966], [-33.333, -12.984, 28.966], [-36.604, -13.356, 28.966], [-22.792, -3.31, 28.966], [-26.063, -3.682, 28.966], [-29.333, -4.054, 28.966], [-28.729, -9.635, 28.966], [-38.541, -10.752, 28.966], [-24.73, -0.705, 28.966], [-24.126, -6.286, 28.966]]}, "structure_relaxed_by_DFT": {"cell_angstrom": [[-3.874, 5.209, 0.0], [-17.082, -10.419, 0.0], [0.0, 0.0, 34.466]], "elements": ["O", "O", "O", "O", "O", "O", "La", "La", "La", "P", "P", "P", "O", "O", "O", "O", "O", "O", "O", "O", "O", "O", "O", "O", "P", "P", "P", "La", "La", "La", "O", "O", "O", "O", "O", "O", "O", "O", "O", "O", "O", "O", "La", "La", "La", "P", "P", "P", "O", "O", "O", "O", "O", "O", "O", "O", "O", "O", "O", "O", "P", "P", "P", "La", "La", "La", "O", "O", "O", "O", "O", "O", "O", "O", "O", "O", "O", "O", "La", "La", "La", "P", "P", "P", "O", "O", "O", "O", "O", "O", "O", "O", "O", "O", "O", "O", "P", "P", "P", "La", "La", "La", "O", "O", "O", "O", "O", "O", "O", "O", "O", "O", "O", "O", "La", "La", "La", "P", "P", "P", "O", "O", "O", "O", "O", "O", "O", "O", "O", "O", "O", "O", "P", "P", "P", "La", "La", "La", "O", "O", "O", "O", "O", "O", "Sc", "Sc", "Sc", "Sc", "Sc", "Sc", "Sc", "Sc", "Sc", "Sc", "Sc", "Sc", "Sc", "Sc", "Sc", "Sc", "Sc", "Sc", "Sc", "Sc", "Sc", "Sc", "Sc", "Sc", "Sc", "Sc", "Sc", "Sc", "Sc", "Sc", "Sc", "Sc", "Sc", "Sc", "Sc", "Sc", "Sc", "Sc", "Sc", "Sc", "Sc", "Sc", "Sc", "Sc", "Sc", "Sc", "Sc", "Sc", "Sc", "Sc", "Sc", "Sc", "Sc", "Sc", "Sc", "Sc"], "positions_angstrom": [[-5.61, -0.474, 5.5], [-10.012, -5.684, 5.5], [-18.29, -5.684, 5.5], [-3.218, -1.29, 6.146], [-11.495, -1.29, 6.146], [-15.897, -6.499, 6.146], [-6.732, 1.346, 6.584], [-11.134, -3.864, 6.584], [-15.537, -9.073, 6.584], [-4.724, -1.242, 6.48], [-13.001, -1.242, 6.48], [-17.403, -6.452, 6.48], [-4.254, 4.969, 6.805], [-8.657, -0.24, 6.805], [-13.059, -5.45, 6.805], [-5.141, -2.728, 6.654], [-13.418, -2.728, 6.654], [-17.821, -7.938, 6.654], [-4.594, 2.404, 6.962], [-8.996, -2.805, 6.962], [-13.399, -8.014, 6.962], [-4.801, -0.417, 7.815], [-13.078, -0.417, 7.815], [-17.48, -5.627, 7.815], [-4.262, 3.72, 7.71], [-8.665, -1.489, 7.71], [-13.067, -6.699, 7.71], [-2.506, 0.94, 7.718], [-10.783, 0.94, 7.718], [-15.185, -4.27, 7.718], [-2.875, 3.44, 8.296], [-7.277, -1.769, 8.296], [-11.68, -6.979, 8.296], [-5.32, 4.048, 8.793], [-9.722, -1.162, 8.793], [-14.125, -6.371, 8.793], [-6.91, 1.172, 8.957], [-11.313, -4.038, 8.957], [-15.716, -9.247, 8.957], [-9.328, 1.719, 9.569], [-13.73, -3.491, 9.569], [-18.133, -8.7, 9.569], [-5.795, -0.864, 10.035], [-10.197, -6.073, 10.035], [-18.474, -6.073, 10.035], [-7.874, 1.662, 10.058], [-12.276, -3.548, 10.058], [-16.679, -8.757, 10.058], [-3.553, 0.678, 10.044], [-7.956, -4.531, 10.044], [-16.233, -4.531, 10.044], [-3.657, -2.124, 10.494], [-11.934, -2.124, 10.494], [-16.336, -7.334, 10.494], [-3.336, 3.088, 10.982], [-7.739, -2.122, 10.982], [-12.141, -7.331, 10.982], [-7.769, 0.621, 11.201], [-12.171, -4.588, 11.201], [-16.574, -9.798, 11.201], [-3.709, 1.632, 11.26], [-8.111, -3.577, 11.26], [-16.388, -3.577, 11.26], [-1.649, -0.934, 11.27], [-9.926, -0.934, 11.27], [-14.328, -6.144, 11.27], [-5.214, 1.678, 11.612], [-9.617, -3.531, 11.612], [-17.894, -3.531, 11.612], [-2.823, 1.033, 12.364], [-7.226, -4.177, 12.364], [-15.502, -4.177, 12.364], [-5.454, -1.033, 12.478], [-13.731, -1.033, 12.478], [-18.134, -6.242, 12.478], [-3.091, -1.718, 13.205], [-11.337, -1.685, 13.205], [-15.76, -6.882, 13.256], [-6.649, 0.951, 13.541], [-11.05, -4.294, 13.548], [-19.347, -4.283, 13.583], [-4.571, -1.589, 13.607], [-12.831, -1.609, 13.587], [-17.258, -6.788, 13.618], [-4.44, 4.656, 13.537], [-8.755, -0.622, 13.576], [-13.189, -5.838, 13.551], [-8.85, 2.194, 14.018], [-13.213, -3.051, 13.932], [-17.648, -8.228, 13.982], [-4.723, 2.235, 14.398], [-9.065, -3.076, 14.34], [-17.365, -3.068, 14.38], [-4.692, -0.567, 14.773], [-12.941, -0.626, 14.789], [-17.419, -5.784, 14.787], [-4.36, 3.687, 14.744], [-8.701, -1.645, 14.74], [-13.081, -6.843, 14.727], [-2.567, 1.051, 14.783], [-10.795, 0.908, 14.779], [-15.18, -4.305, 14.773], [-2.88, 3.618, 15.17], [-7.243, -1.772, 15.23], [-11.601, -6.946, 15.136], [-5.32, 4.273, 15.788], [-9.667, -1.09, 15.794], [-13.999, -6.269, 15.816], [-7.01, 0.95, 15.992], [-11.316, -4.216, 15.986], [-15.946, -9.385, 16.137], [-9.364, 1.513, 16.874], [-13.708, -3.54, 16.724], [-18.344, -8.662, 16.776], [-5.842, -1.014, 17.144], [-10.191, -6.237, 17.147], [-18.601, -6.028, 17.24], [-7.832, 1.553, 17.135], [-12.214, -3.684, 17.123], [-16.851, -8.729, 17.197], [-4.022, 0.765, 17.394], [-8.19, -4.66, 17.428], [-16.286, -4.647, 17.076], [-7.514, 3.028, 17.368], [-11.785, -2.272, 17.541], [-16.433, -7.282, 17.434], [-3.623, 3.233, 17.816], [-7.942, -2.225, 17.947], [-16.065, -2.22, 17.818], [-7.528, 0.633, 18.351], [-12.104, -4.737, 18.24], [-16.805, -9.614, 18.468], [-3.9, 1.88, 18.468], [-8.159, -3.61, 18.554], [-16.44, -3.635, 18.22], [-5.772, 4.538, 18.222], [-9.936, -0.789, 18.214], [-14.365, -6.159, 18.209], [-5.194, 2.078, 19.308], [-9.45, -3.585, 19.416], [-17.921, -3.604, 18.647], [-2.707, 1.488, 19.378], [-10.886, 1.278, 19.552], [-15.574, -4.168, 19.401], [-33.511, -11.117, 21.363], [-36.757, -11.451, 21.35], [-28.967, -7.53, 21.156], [-32.098, -8.096, 20.853], [-35.481, -8.474, 21.034], [-34.905, -14.078, 20.883], [-20.947, -4.133, 20.722], [-24.086, -4.607, 21.268], [-27.731, -4.662, 20.487], [-31.015, -5.082, 21.32], [-30.206, -10.741, 21.125], [-22.889, -1.5, 21.275], [-26.26, -1.956, 21.303], [-25.715, -7.168, 21.201], [-31.946, -10.01, 23.656], [-35.242, -10.395, 23.793], [-27.393, -6.623, 23.675], [-30.684, -7.011, 23.728], [-33.887, -7.396, 23.616], [-33.313, -13.02, 23.644], [-36.611, -13.403, 23.6], [-22.722, -3.345, 23.69], [-25.995, -3.787, 23.69], [-29.251, -4.046, 23.545], [-28.728, -9.566, 23.748], [-38.531, -10.742, 23.745], [-24.71, -0.734, 23.667], [-24.069, -6.36, 23.864], [-33.503, -11.124, 26.328], [-36.773, -11.496, 26.328], [-28.899, -7.775, 26.328], [-32.169, -8.147, 26.328], [-35.44, -8.519, 26.328], [-34.836, -14.1, 26.328], [-21.024, -4.054, 26.328], [-24.295, -4.426, 26.328], [-27.566, -4.798, 26.328], [-30.836, -5.17, 26.328], [-30.232, -10.752, 26.328], [-22.962, -1.449, 26.328], [-26.232, -1.821, 26.328], [-25.628, -7.403, 26.328], [-31.968, -10.007, 28.92], [-35.239, -10.379, 28.92], [-27.364, -6.658, 28.92], [-30.635, -7.03, 28.92], [-33.905, -7.403, 28.92], [-33.301, -12.984, 28.92], [-36.572, -13.356, 28.92], [-22.76, -3.309, 28.92], [-26.031, -3.682, 28.92], [-29.301, -4.054, 28.92], [-28.698, -9.635, 28.92], [-38.509, -10.752, 28.92], [-24.698, -0.705, 28.92], [-24.094, -6.286, 28.92]]}, "notes_on_the_results": {"warnings": ["The ceramic's top, from which the height is taken, is at its highest O, and 0.22 Å above the bare face's. Of the atoms in its outer 1 Å, 5 of 8 O have risen by 0.22 to 0.73 Å, 2 of 3 P have risen by 0.11 to 0.20 Å and 1 of 3 P has sunk by 0.14 Å. The rest have kept their heights within 0.1 Å.", "By PET-MAD's energies of known phases, these two would react, by 1.11 eV an atom. This is their contact before any new phase has grown."]}, "run_times": ["search of a film's placings with PET-MAD (200 atoms): 397 s on 16 vCPUs (AMD EPYC).", "r²SCAN+rVV10 relaxation of a slab, 5 runs (56 to 200 atoms): 39 to 4,115 s each on 16 vCPUs (Intel Xeon).", "r²SCAN+rVV10 levels of a slab (200 atoms): 329 s on 16 vCPUs (AMD EPYC)."]}